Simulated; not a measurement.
{"formula": "AgFeO4", "space_group": "P-1", "property": "altermagnetism and spin splitting", "method": {"name": "r²SCAN+U (U = 2.5 eV on Fe)", "program": "dft", "known_error": "Its classing of a given order agreed with a second analysis for all 137 antiferromagnets in our tests, so it is as sure as the calculated order and structure."}, "notes": ["The remaining notes are on the crystal's structure and ground state.", "In our tests on oxides, the gap in r²SCAN with a U missed measured ones by 0.5 eV on average, and was about as often too wide as too narrow.", "r²SCAN+U can choose the wrong magnetic order, or give one to a crystal that really has none."], "caution": "The crystal's structure or ground state is in some doubt; see the notes after the results.", "structure": {"cell": {"a": 4.753, "b": 5.1, "c": 6.334, "alpha": 84.99, "beta": 69.23, "gamma": 88.33}, "sites": [["Ag", "2i", 0.1777, 0.3756, 0.1474], ["Fe", "2i", 0.4823, 0.2353, 0.6027], ["O", "2i", 0.053, 0.9625, 0.9012], ["O", "2i", 0.2254, 0.5256, 0.6144], ["O", "2i", 0.3232, 0.0768, 0.4179], ["O", "2i", 0.4489, 0.698, 0.1345]], "relaxed_in": "r²SCAN+U (U = 2.5 eV on Fe)", "starting_structure": "a calculated one from the Alexandria database"}, "values": {"is_altermagnet": false, "largest_spin_moment_within_a_sphere_μB": 3.19}, "ground_state": {"method": "r²SCAN+U", "program": "dft", "energy_above_hull_meV_per_atom": 170, "magnetic_order": "antiferromagnetic"}, "notes_on_the_results": {"notes": ["In the calculated order, spins are opposed in all of the Fe–Fe pairs at 2.80 Å and in all at 2.88 Å. The real crystal's pattern can be another.", "It isn't an altermagnet, since a translation takes one spin's atoms to the other's, which makes the two spins' bands the same at every k-point. None of the orders that were searched is one.", "The remaining notes are on the crystal's structure and ground state.", "The crystal holds O₂ or O₃ units that are hardly reduced. They gain from oxygen's fitted energy without having reacted, so it looks more stable than it is."]}}